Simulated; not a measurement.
{"formula": "CsNbB2O6", "space_group": "Pmn2_1", "property": "a U for most anions' p and metals' d shells, and the gap", "method": {"name": "ACBN0, starting from the crystal as relaxed in r²SCAN", "program": "Octopus 16.4; Quantum ESPRESSO 7.5", "run_in": "PBEsol+U by ACBN0", "as_run": ["Octopus calculated a U, less its J, for each shell below, from its own orbitals and occupations by ACBN0, self-consistently in PBEsol, without spin or spin–orbit coupling and with no atom moved."], "by_quantity": ["band gap: PBEsol with ACBN0's U's"], "in_general": "ACBN0 gives most anions' p shells and most metals' filled or filling d shells a U, from their Hartree–Fock energy, self-consistently in PBEsol without spin–orbit coupling. Its orbitals aren't orthogonalised, which can change gaps by 1 eV. A magnet starts from its ground state's order, and its orbitals' states aren't searched. On 67 crystals, four magnetic, our tests missed measured gaps by 0.5 eV on average, and by up to 2.4. Octopus calculates the U's and the bands, and Quantum ESPRESSO checks the gap with the same U's. Our own scripts read the gaps from them."}, "notes": ["Octopus calculated a U, less its J, for each shell below, from its own orbitals and occupations by ACBN0, self-consistently in PBEsol, without spin or spin–orbit coupling and with no atom moved.", "The band edges were sought on the k-mesh, and at the ground state's own edges and nearest valleys."], "values": {"band_gap_by_ACBN0_in_eV": 4.49, "mean_U_of_the_most_electronegative_anion's_p_shell_by_ACBN0_in_eV": 6.8}, "structure": {"cell": {"a": 7.579, "b": 3.996, "c": 9.766}, "sites": [["Cs", "2a", 0, 0.0305, 0], ["Nb", "2a", 0, 0.3859, 0.3897], ["B", "4b", 0.1632, 0.5111, 0.678], ["O", "2a", 0, 0.5346, 0.7439], ["O", "2a", 0, 0.937, 0.3889], ["O", "4b", 0.1765, 0.4408, 0.5429], ["O", "4b", 0.191, 0.4346, 0.2551]], "relaxed_in": "r²SCAN", "starting_structure": "a measured one from the Crystallography Open Database"}, "notes_on_the_results": {"notes": ["Hubbard U: Nb 4d 0.26, O1 2p 7.22, O2 2p 6.78, O3 2p 6.70 and O4 2p 6.84 eV. No other shell gets one. A state counts towards a U by its share on that shell, so the U is smaller, often by half, where the shell's band mixes with another.", "Band gap: those U's give 4.49 eV (Quantum ESPRESSO, which checks it, gives 4.54 eV). It is indirect, and the least direct one is 4.75 eV. In plain PBEsol, on the same structure, the gap is 3.30 eV."]}, "run_times": {"this_calculation": ["Octopus, PBEsol ACBN0 self-consistent DFT+U ground state with a second run without U (20 atoms, 16 k-points, 24×46×58 real-space grid): 19 min on 16 vCPUs (AMD EPYC)."]}}